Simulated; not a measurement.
{"formula": "V2Fe3Zn2", "space_group": "Cmmm", "property": "relaxed structure and formation energy", "method": {"name": "r²SCAN", "program": "dft", "known_error": "On magnetic metals in our tests, it missed measured formation enthalpies by 0.08 eV per atom and volumes by 2% on average. Its competing phases and elements may have used any of our builds. Put on one zero, their energies agreed within 0.13 meV per atom in nine of ten, but about one magnetic run in fifty ended in another state."}, "notes": ["A learned potential took the relaxation's first steps, and DFT finished it. No distortion of lower symmetry was looked for, except any that an order of spins or orbitals brings, so the crystal may be unstable against one.", "The hull is built from a list of measured and predicted phases of these elements, in the same method. Most of those were relaxed by a learned potential and then loosely by DFT, which in a few left the potential's cell as it was.", "In our tests the cohesive energies of 22 transition metals missed by 0.4 eV per atom on average, and a compound carries its elements' errors in proportion.", "The states at the Fermi level are averaged over about 0.1 eV.", "A label such as Fe1 counts that element's sites, in the structure's order.", "The formation energy is relative to bcc V, ferromagnetic bcc Fe and hcp Zn.", "Our list of phases has no other structure of this formula, so none was compared.", "r²SCAN puts the magnetic metals Cr, Fe and Co too low in energy beside many of their compounds, so one that has been made can seem unstable, most of all where that element is among its competing phases. In our tests, the formation energies of CoSb, Co₂P, Zr₂Co, HfCo₂, FeGe, FeSi and Cr₃Si lay about 0.1 to 0.2 eV per atom above measured ones, but those of Pt's alloys with Cr or Fe (CrPt₃, FePt, FePt₃ and Fe₃Pt) lay about as far below.", "r²SCAN can give a metal moments that are too large, or that the real one lacks, and can choose the wrong order."], "values": {"formation_energy_eV_per_atom": 0.032, "energy_above_hull_meV_per_atom": 149, "cohesive_energy_eV_per_atom": 3.72, "band_gap_eV": 0.0, "states_at_fermi_level_per_eV_per_atom": 0.52, "unenhanced_sommerfeld_coefficient_mJ_per_K2_per_mol_of_atoms": 1.22, "density_g_per_cm3": 7.18, "volume_Å3_per_atom": 13.23, "magnetic_order": "antiferromagnetic", "kind_of_order_is_decided_in_this_method": true, "net_moment_μB_per_formula_unit": 0.0, "dimensions_of_bonding": 3, "is_polar": false, "nearest_neighbours_Å": {"V–Fe": 2.48, "Zn–Zn": 2.54}, "neighbours": {"V": "8 Fe (4 at 2.48 and 4 at 2.56 Å), 1 Zn at 2.79 Å and 5 V (1 at 2.94, 2 at 2.95 and 2 at 2.96 Å)", "Fe1": "8 V at 2.56 Å and 6 Fe (2 at 2.80, 2 at 2.95 and 2 at 2.96 Å)", "Fe2": "4 V at 2.48 Å, 4 Zn at 2.55 Å and 1 Fe at 2.80 Å", "Zn": "6 Zn (2 at 2.54, 2 at 2.95 and 2 at 2.96 Å), 4 Fe at 2.55 Å and 1 V at 2.79 Å"}, "lowest_mixture_of_other_formulas": [{"formula": "VFe3", "space_group": "Immm", "share_of_atoms": 0.571, "formation_energy_eV_per_atom": -0.115, "structure_is_from": "our own calculations"}, {"formula": "VZn2", "space_group": "I4/mmm", "share_of_atoms": 0.429, "formation_energy_eV_per_atom": -0.12, "structure_is_from": "Alexandria"}], "energy_above_that_mixture_meV_per_atom": 149}, "structure": {"cell": {"a": 2.961, "b": 21.174, "c": 2.953}, "sites": [["V", "4i", 0, 0.0694, 0], ["Fe", "2c", 0.5, 0, 0.5], ["Fe", "4j", 0, 0.3679, 0.5], ["Zn", "4i", 0, 0.2013, 0]], "relaxed_in": "r²SCAN", "before_relaxation": {"source": "a calculated one from the Alexandria database", "space_group": "Cmmm", "cell": {"a": 2.843, "b": 21.797, "c": 2.867}, "sites": [["V", "4i", 0, 0.0681, 0], ["Fe", "2c", 0.5, 0, 0.5], ["Fe", "4j", 0, 0.3751, 0.5], ["Zn", "4i", 0, 0.1994, 0]]}}, "run_times": {"relaxation_and_ground_state": ["The learned potential PET-OMat, first guess at the structure, which DFT may not use (7 atoms): 9 s on 4 vCPUs (AMD EPYC).", "r²SCAN single point, 2 runs (7 atoms, spin-polarised): 30 s (120 k-points) and 82 s (585 k-points, light settings) on 4 vCPUs (AMD EPYC).", "r²SCAN single point (7 atoms, 800 k-points, spin-polarised, light settings): 32 s on 16 vCPUs (AMD EPYC).", "r²SCAN relaxation, 5 runs: from 12 s (7 atoms, 585 k-points, 7 steps) to 30 s (7 atoms, 585 k-points, spin-polarised, 6 steps) on 16 vCPUs (AMD EPYC), summing to 1.7 min.", "r²SCAN single point, 17 runs (7 atoms, light settings): from 14 s (585 k-points) to 47 s (585 k-points, spin-polarised) on 4 vCPUs (AMD EPYC), summing to 8.2 min.", "r²SCAN single point, 22 runs (spin-polarised): from 13 s to 29 s (both of those: 14 atoms, 400 k-points, light settings) on 16 vCPUs (AMD EPYC), summing to 6.4 min.", "r²SCAN single point with band energies (14 atoms, 520 k-points, bands at 246 k-points, spin-polarised): 50 s on 16 vCPUs (AMD EPYC).", "Together these used 3.2 vCPU-hours."]}}